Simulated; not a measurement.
{"formula": "Mg2As2O7", "space_group": "C2/m", "property": "surface energy and band edges", "of": {"face": "(1 1 0)", "termination": "2 O, with Mg at 0.46 Å beneath it as cut"}, "method": {"name": "r²SCAN on a slab, with HSE06 for the band edges that are marked so", "program": "dft", "known_error": "In our tests on ten faces, ionisation energies were on average 0.4 eV off in HSE06 and 0.8 in r²SCAN, and up to 1.1 and 1.7 too low (MgO), and seven faces' affinities 0.3 and 0.4 eV off on average, and up to 0.9 and 1.2; the surface energy is untested."}, "notes": ["The cut breaks 15.7 Mg–O (2.08 to 2.22 Å) bonds per nm², for the two new faces together.", "The slab is bare and stoichiometric. A learned potential (PET-OMat) chose its cut and starting positions, from which r²SCAN relaxed it, with its middle held. A reconstruction may have been missed.", "The remaining notes are on the crystal's structure and ground state.", "The gap in r²SCAN is typically 20 to 30% too narrow, by our tests."], "structure": {"cell": {"a": 6.564, "b": 8.528, "c": 4.773, "beta": 103.41}, "sites": [["Mg", "4g", 0, 0.3109, 0], ["As", "4i", 0.2344, 0, 0.4014], ["O", "2c", 0, 0, 0.5], ["O", "4i", 0.4025, 0, 0.7255], ["O", "8j", 0.2338, 0.1639, 0.2093]], "relaxed_in": "r²SCAN", "starting_structure": "a measured one from the Crystallography Open Database", "slab": {"atoms": 44, "thickness_A": 20.4, "surface_cell": {"a": 4.77, "b": 5.38, "gamma": 81.9}}}, "values": {"surface_energy_J_per_m2": 0.61, "ionisation_energy_eV": 8.08, "electron_affinity_eV": 3.77, "ionisation_energy_hse06_eV": 8.94, "electron_affinity_hse06_eV": 3.41, "gap_at_face_eV": 4.31, "tensile_surface_stress_averaged_over_directions_N_per_m": 1.7, "outer_atoms_move_out_from_slab_middle_A": {"O": {"least": -0.17, "greatest": 0.12}}}, "ground_state": {"method": "r²SCAN", "program": "dft", "energy_above_hull_meV_per_atom": 0, "magnetic_order": "none"}, "run_times": {"this_property": ["The learned potential PET-OMat, first guess at the structure, which DFT may not use (11 atoms): 8 s on 4 vCPUs (Intel Xeon).", "The learned potential PET-OMat, screening and relaxations of candidate slabs, 3 runs (at most 128 atoms): from 2.2 min (1 face) to 8.6 min (14 faces) on 16 vCPUs, summing to 15 min.", "r²SCAN relaxation in a fixed cell (33 atoms, 12 k-points, cell with vacuum, 6 steps): 3 s on one H100 GPU.", "r²SCAN relaxation in a fixed cell, 5 runs (cell with vacuum): from 16 s (44 atoms, 12 k-points, 4 steps) to 36 s (66 atoms, 9 k-points, 7 steps) on 16 vCPUs, summing to 1.9 min.", "r²SCAN single point, 6 runs: from 10 s (11 atoms, 96 k-points) to 29 s (33 atoms, 20 k-points, cell with vacuum) on 4 vCPUs, summing to 92 s.", "r²SCAN single point, 6 runs (cell with vacuum): from 8 s (44 atoms, 6 k-points) to 23 s (55 atoms, 20 k-points) on 16 vCPUs (AMD EPYC), summing to 90 s.", "r²SCAN single point with band energies, 3 runs (cell with vacuum): from 40 s (44 atoms, 20 k-points, bands at 38 k-points) to 51 s (66 atoms, 12 k-points, bands at 29 k-points) on 16 vCPUs (AMD EPYC), summing to 2.3 min.", "r²SCAN single point with band energies, 2 runs (11 atoms, bands at 1 k-point): 6 s (48 k-points) and 8 s (75 k-points) on 4 vCPUs (AMD EPYC).", "HSE06 single point with band energies (11 atoms, 48 k-points, bands at 1 k-point): 12 s on 16 vCPUs (Intel Xeon 6975P-C).", "HSE06 single point, 3 runs (cell with vacuum): from 2.0 min (33 atoms, 6 k-points) to 7.3 min (44 atoms, 6 k-points) on 16 vCPUs (AMD EPYC), summing to 13 min.", "Together these used 9.0 vCPU-hours and 3 s of an H100.", "These runs were for 3 cuts of its faces together."]}}